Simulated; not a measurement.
{"formula": "CsRb3W2S8", "space_group": "P-3m1", "property": "refractive index and optical absorption", "method": {"name": "r²SCAN+rVV10 by independent particles, moved to HSE06's gap, without excitons, local fields, phonons or spin–orbit coupling", "program": "dft", "known_error": "In our tests on 54 crystals with direct gaps over 1.2 eV, it missed the refractive index measured below the gap by 3% on average, while Abbe numbers were about a quarter too high, and absorption near the edge was often only half the measured."}, "notes": ["If p, d or f levels of W form a band edge, spin–orbit coupling mixes them, which can brighten a weak or forbidden transition, though not one that parity forbids, and can shrink the spread between polarisations.", "The onsets share the error of HSE06's gap. In our tests on 150 semiconductors to which it gave 1 to 4 eV, HSE06 missed the measured gap by 0.3 eV on average, and was up to about 1 eV too narrow in ionic ones.", "The remaining notes are on the crystal's structure and ground state.", "The gap in r²SCAN+rVV10 is typically 20 to 30% too narrow, by our tests."], "values": {"refractive_index_at_long_wavelengths": 2.07, "electronic_permittivity": 4.28, "refractive_index_at_589_nm": 2.24, "refractive_index_at_589_nm_by_polarisation": {"across c": 2.25, "along c": 2.22}, "birefringence_at_long_wavelengths": 0.006, "birefringence_at_589_nm": 0.027, "abbe_number": 6.5, "onset_of_direct_absorption_at_1_per_μm_eV": 2.98, "onset_above_band_gap_eV": 0.1, "onset_of_direct_absorption_at_10_per_μm_eV": 3.12, "direct_absorption_at_589_nm_per_μm": 0, "efficiency_of_an_ideal_solar_cell_0.5_μm_thick_by_direct_absorption_percent": 4.5}, "structure": {"cell": {"a": 7.103, "c": 11.477}, "sites": [["Cs", "1a", 0, 0, 0], ["Rb", "1b", 0, 0, 0.5], ["Rb", "2d", "1/3", "2/3", 0.2298], ["W", "2d", "1/3", "2/3", 0.6948], ["S", "2d", "1/3", "2/3", 0.5056], ["S", "6i", 0.1652, 0.8348, 0.7591]], "relaxed_in": "r²SCAN+rVV10", "starting_structure": "a calculated one from the Alexandria database"}, "ground_state": {"method": "r²SCAN+rVV10", "program": "dft", "energy_above_hull_meV_per_atom": 104, "magnetic_order": "none"}, "notes_on_the_results": {"notes": ["Every transition is moved up by 0.60 eV, which makes the least direct gap 2.97 eV, as in HSE06. The band gap in HSE06 is 2.88 eV, and without phonons nothing is absorbed between the two.", "The transition across r²SCAN+rVV10's least direct gap, at M, is forbidden or nearly so: its Kane energy 2|p|²/m is under 0.01 eV. The first transition at that point whose mean Kane energy is 1 eV or more lies 1.38 eV higher.", "Some polarisation reaches 1 per μm at 2.97 eV, and at 3.10 eV all of them do, a spread of 0.12 eV. By axis, it is first reached at 2.97 eV across c and 3.10 eV along c.", "Up to 10 eV, the mean ε₂, smoothed by 0.1 eV, has peaks of 6.4 at 3.3 eV, 6.6 at 4.8 eV, 3.4 at 5.9 eV and 4.4 at 7.3 eV.", "Sunlight (AM1.5G) offers 2.6 mA/cm² above the band gap of 2.88 eV, of which a film 500 nm thick on a mirror, with no reflection at its front, absorbs 1.9 by direct transitions. With only the radiative loss of a perfect absorber with that gap, a film's efficiency would be 4.5%."]}, "run_times": {"this_property": ["HSE06 single point with band energies (14 atoms, 36 k-points, bands at 3 k-points): 80 s on 16 vCPUs (Intel Xeon).", "r²SCAN+rVV10 single point with independent-particle optics (14 atoms, 36 k-points, 152 bands, k·p interpolation between the k-points): 1.8 min on 4 vCPUs (Intel Xeon).", "r²SCAN+rVV10 single point with independent-particle optics (14 atoms, 36 k-points, 1 k-point for the optics, 39 empty bands): 62 s on 4 vCPUs (Intel Xeon).", "Together these used 33 vCPU-minutes."]}}